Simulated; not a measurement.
{"material": "amorphous Si₆₈N₂₅H₇ at 2.479 g/cm³", "family": "covalent amorphous films", "design": {"base": "Si", "second": "N", "second_percent": 25, "third": "H", "third_percent": 7, "fourth": null, "fourth_percent": 0, "packing": 98}, "nominal_atomic_percent": {"H": 7.0, "N": 25.0, "Si": 68.0}, "method": "One cell of this glass, which learned potentials quenched from the melt and DFT then relaxed. One cell's values scatter about the glass's. Springs hindered gas molecules from forming while it was hot, and where there is Si they also hinder any O from bonding to C or H. The density is an input. So fast a quench leaves far more dangling bonds than a real film has, and the composition may really crystallise or unmix. VASP then calculated the cells in r²SCAN+rVV10 at one k-point, without spin. A cell counts as relaxed if no force is over 0.15 eV/Å. A learned potential proposes how the ions follow a strain or a field, and directions in which it slides are pinned. That can leave one cell's modulus a fifth too high. The moduli are Voigt's averages, an upper bound. Neighbours are counted within 0.4 Å of the sum of their covalent radii but not across four-membered rings, and their means are over the atoms other than hydrogen. The mean bond length averages each kind of bond's median, and leaves out bonds to hydrogen. The formation energy is from the elements' crystals and molecules, whose runs had their own cutoff and k-meshes, with no correction. The electrons' responses are plain r²SCAN's. The spectrum is of independent electrons on a finer mesh, with the empty bands raised by HSE06's shift. The index is at 633 nm, from ε∞ in a finite field, with that spectrum's dispersion. A defect's absorption can pull a cell's index below √ε∞.", "check_against_measurements": {"summary": "Against measurements on deposited films, at their measured densities, this method's mean error, and its root-mean-square error in a change, were: Young's modulus 15% high and 31% (9 cases, and 4 with no value); index 31% high and 76% (10 cases, and 7 with no value); dielectric constant κ 4% low and 23% (13 cases, and 1 with no value). Over amorphous materials of all sorts, they were 1% high and 2% for 50 bond lengths, and 1% high and 13% for 53 coordination numbers. The index did no better than predicting no change. No formation energy or thermal conductivity was compared.", "properties": {"Young's modulus": {"bar": "missed, with an error in a change of 31%, against a bar of 22% and 143% for predicting no change", "least_change_taken_as_resolved": "37%"}, "dielectric constant κ": {"bar": "missed, with an error in a change of 23%, against a bar of 15% and 40% for predicting no change", "least_change_taken_as_resolved": "27%"}, "mean bond length": {"bar": "missed, with an error in a change of 2.7% among films, against a bar of 2% and 22% for predicting no change", "least_change_taken_as_resolved": "4%"}, "mean coordination number": {"bar": "missed, with an error in a change of 13% (15% among films), against a bar of 10% and 69% for predicting no change", "least_change_taken_as_resolved": "17%"}}, "failed": {"refractive index": "an error in a change of 76%, against a bar of 3.5% and 18% for predicting no change"}}, "atoms_in_the_cell": {"H": 8, "N": 26, "Si": 72}, "density_g_per_cm3": 2.479, "youngs_modulus_gpa": 139.436, "mean_coordination": 3.755, "mean_bond_length_angstrom": 2.102, "formation_energy_ev_per_atom": -0.27, "pressure_gpa": -0.677, "bulk_modulus_gpa": 93.166, "shear_modulus_gpa": 55.749, "hse06_gap_between_levels_at_gamma_ev": 0.724, "failures": ["It gave no response to a field. Its ε∞ was very uneven or far too large, as a level in the gap can make it, and is left out."], "structure_from_the_learned_potential": {"cubic_cell_side_angstrom": 11.705, "positions_angstrom": {"H": [[10.636, 10.128, 8.23], [10.478, 0.732, 9.408], [5.568, 4.471, 10.655], [7.564, 4.545, 1.097], [10.668, 4.545, 3.914], [2.119, 4.831, 4.714], [4.281, 2.525, 2.95], [1.268, 1.214, 2.032]], "N": [[9.579, 10.004, 0.711], [6.03, 8.567, 0.67], [6.129, 4.582, 3.29], [0.903, 6.485, 3.106], [8.876, 0.511, 2.625], [5.299, 5.89, 0.954], [4.342, 0.588, 1.152], [7.06, 11.309, 0.628], [1.255, 3.724, 2.517], [6.434, 2.305, 1.465], [5.7, 7.508, 3.261], [0.47, 5.495, 0.56], [3.532, 5.422, 2.607], [11.698, 8.212, 1.056], [4.941, 10.557, 10.747], [10.564, 2.944, 1.207], [3.849, 3.361, 0.556], [3.257, 3.859, 9.563], [1.204, 3.031, 11.382], [5.836, 1.393, 10.635], [7.635, 9.564, 2.663], [8.615, 1.603, 11.244], [11.111, 1.929, 3.737], [3.068, 1.198, 10.524], [7.608, 9.363, 10.418], [8.593, 3.221, 3.073]], "Si": [[0.43, 3.799, 1.007], [1.197, 2.615, 6.669], [8.514, 6.549, 11.525], [2.47, 1.699, 5.014], [4.757, 1.987, 5.351], [11.013, 4.116, 6.467], [7.029, 1.291, 0.165], [9.659, 7.203, 7.237], [1.696, 8.565, 0.696], [2.413, 9.888, 2.678], [0.105, 6.383, 6.32], [7.275, 10.914, 7.355], [5.891, 4.15, 5.005], [4.747, 7.369, 9.661], [10.897, 1.635, 5.46], [8.592, 2.025, 5.818], [2.453, 6.065, 7.018], [2.43, 6.85, 9.251], [2.85, 2.868, 10.953], [10.323, 8.796, 8.914], [2.063, 4.218, 8.337], [5.825, 2.045, 9.001], [8.387, 10.286, 9.206], [8.365, 8.082, 5.418], [11.539, 6.611, 1.727], [4.764, 5.969, 6.079], [5.955, 7.732, 5.009], [6.385, 9.972, 11.437], [7.799, 1.43, 7.919], [5.558, 0.038, 4.285], [4.366, 1.044, 7.48], [5.203, 5.947, 2.672], [2.598, 9.044, 4.899], [4.97, 10.505, 7.527], [11.436, 4.091, 8.767], [5.848, 5.996, 8.12], [4.803, 9.712, 5.417], [8.342, 10.844, 1.667], [9.462, 4.867, 10.039], [5.003, 4.172, 9.317], [0.742, 7.654, 4.396], [9.225, 6.368, 2.064], [9.834, 2.815, 11.327], [4.471, 0.444, 11.147], [1.978, 5.117, 3.279], [4.478, 11.01, 2.369], [9.809, 2.081, 2.597], [1.066, 2.119, 3.19], [7.96, 0.33, 4.206], [11.083, 10.917, 5.64], [10.655, 9.303, 1.906], [6.069, 7.005, 11.613], [9.2, 4.728, 3.77], [9.025, 0.729, 9.747], [1.664, 0.464, 9.774], [8.221, 5.449, 8.013], [5.992, 8.986, 2.323], [8.754, 10.363, 5.64], [1.867, 9.91, 10.377], [0.248, 10.007, 3.638], [0.106, 2.239, 10.233], [3.753, 5.09, 0.877], [4.692, 2.228, 1.58], [4.106, 9.614, 9.552], [2.06, 0.526, 7.414], [7.171, 3.663, 2.207], [8.869, 8.385, 3.161], [1.955, 6.232, 11.53], [0.979, 8.666, 8.679], [1.332, 10.073, 6.708], [8.152, 4.317, 5.872], [9.147, 8.822, 11.123]]}}, "structure_relaxed_by_dft": {"cubic_cell_side_angstrom": 11.705, "positions_angstrom": {"H": [[10.571, 10.145, 8.257], [10.487, 0.66, 9.509], [5.616, 4.435, 10.661], [7.581, 4.526, 1.078], [10.71, 4.524, 3.885], [2.11, 4.824, 4.743], [4.26, 2.538, 2.954], [1.314, 1.166, 2.038]], "N": [[9.548, 9.998, 0.7], [5.974, 8.572, 0.683], [6.155, 4.577, 3.293], [0.898, 6.471, 3.094], [8.86, 0.494, 2.625], [5.279, 5.89, 0.962], [4.329, 0.597, 1.143], [7.037, 11.306, 0.634], [1.268, 3.691, 2.523], [6.422, 2.307, 1.46], [5.695, 7.503, 3.269], [0.471, 5.482, 0.565], [3.531, 5.39, 2.623], [11.67, 8.203, 1.053], [4.898, 10.562, 10.75], [10.581, 2.923, 1.21], [3.84, 3.365, 0.54], [3.284, 3.857, 9.52], [1.199, 3.041, 11.349], [5.837, 1.376, 10.623], [7.62, 9.536, 2.658], [8.611, 1.605, 11.245], [11.12, 1.868, 3.721], [3.052, 1.209, 10.496], [7.548, 9.356, 10.434], [8.603, 3.197, 3.061]], "Si": [[0.449, 3.778, 1.006], [0.901, 2.658, 6.625], [8.48, 6.545, 11.526], [2.422, 1.8, 5.112], [4.74, 2.009, 5.356], [10.975, 4.442, 6.472], [7.017, 1.288, 0.168], [9.673, 7.246, 7.246], [1.675, 8.577, 0.695], [2.432, 9.91, 2.683], [0.176, 6.617, 6.369], [7.291, 10.858, 7.327], [5.956, 4.125, 5.02], [4.744, 7.357, 9.656], [10.923, 1.469, 5.451], [8.662, 2.002, 5.828], [2.524, 6.114, 6.988], [2.406, 6.83, 9.28], [2.848, 2.885, 10.921], [10.329, 8.807, 8.934], [2.059, 4.302, 8.337], [5.855, 2.029, 8.992], [8.316, 10.29, 9.236], [8.364, 8.026, 5.397], [11.516, 6.597, 1.721], [4.834, 5.936, 6.094], [5.977, 7.715, 5.02], [6.331, 9.976, 11.457], [7.824, 1.371, 7.898], [5.549, 0.057, 4.29], [4.385, 1.049, 7.482], [5.203, 5.931, 2.692], [2.66, 9.03, 4.87], [4.961, 10.51, 7.534], [11.449, 4.193, 8.773], [5.885, 5.988, 8.146], [4.838, 9.701, 5.418], [8.316, 10.828, 1.668], [9.475, 4.908, 10.067], [5.043, 4.156, 9.313], [0.788, 7.691, 4.348], [9.196, 6.348, 2.066], [9.824, 2.845, 11.337], [4.447, 0.456, 11.133], [1.973, 5.095, 3.295], [4.465, 11.037, 2.374], [9.822, 2.051, 2.592], [1.077, 2.077, 3.195], [7.962, 0.331, 4.218], [11.102, 10.823, 5.616], [10.631, 9.312, 1.902], [6.044, 7.009, 11.618], [9.24, 4.689, 3.755], [9.016, 0.708, 9.769], [1.635, 0.485, 9.747], [8.263, 5.443, 8.019], [5.97, 8.985, 2.339], [8.758, 10.308, 5.603], [1.827, 9.913, 10.329], [0.248, 10.048, 3.565], [0.078, 2.291, 10.179], [3.74, 5.082, 0.892], [4.678, 2.236, 1.582], [4.088, 9.611, 9.544], [2.077, 0.571, 7.367], [7.178, 3.656, 2.2], [8.868, 8.36, 3.147], [1.945, 6.23, 11.552], [0.99, 8.63, 8.621], [1.397, 10.071, 6.678], [8.317, 4.302, 5.914], [9.097, 8.831, 11.132]]}}, "run_times": ["melt and quenches on learned NEPs in LAMMPS, and an anneal on PET-MAD-S 1.6, 6 runs (106 to 107 atoms): 5,293 to 6,937 s each on 4 vCPUs (AMD EPYC).", "r²SCAN+rVV10 relaxation in VASP, 6 runs (106 to 107 atoms): 429 to 1,728 s each on 16 vCPUs (AMD EPYC, Intel Xeon).", "r²SCAN response to a field in VASP, 4 runs (106 to 107 atoms): 1,266 to 2,495 s each on 16 vCPUs (AMD EPYC, Intel Xeon).", "r²SCAN+rVV10 force constants in VASP, 4 runs (106 to 107 atoms): 519 to 726 s each on 16 vCPUs (AMD EPYC, Intel Xeon).", "r²SCAN+rVV10 elastic constants in VASP, 6 runs (106 to 107 atoms): 1,102 to 1,652 s each on 16 vCPUs (AMD EPYC, Intel Xeon).", "HSE06 levels in VASP, 4 runs (106 to 107 atoms): 129 to 145 s each on 16 vCPUs (AMD EPYC).", "r²SCAN optical spectrum in VASP, 4 runs (106 to 107 atoms): 327 to 872 s each on 16 vCPUs (AMD EPYC, Intel Xeon)."]}